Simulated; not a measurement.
{"formula": "Ba2AuGa4Al3", "space_group": "P-4m2", "property": "relaxed structure and formation energy", "method": {"name": "r²SCAN", "program": "dft", "known_error": "On alloys and other crystals with few anions or none in our tests, it missed measured formation enthalpies by 0.05 eV per atom and volumes by 1.5% on average. Its competing phases and elements may have used any of our builds. Put on one zero, their energies agreed within 0.13 meV per atom in nine of ten, but about one magnetic run in fifty ended in another state."}, "notes": ["A learned potential took the relaxation's first steps, and DFT finished it. No distortion of lower symmetry was looked for, except any that an order of spins or orbitals brings, so the crystal may be unstable against one.", "The values with spin–orbit coupling rest on a further run, with no atom moved. All the others leave it out.", "The hull is built from a list of measured and predicted phases of these elements, in the same method. Most of those were relaxed by a learned potential and then loosely by DFT, which in a few left the potential's cell as it was.", "In our tests the cohesive energies of 22 transition metals missed by 0.4 eV per atom on average, and a compound carries its elements' errors in proportion.", "The states at the Fermi level are averaged over about 0.1 eV.", "A label such as Ga1 counts that element's sites, in the structure's order.", "The formation energy is relative to bcc Ba, fcc Au, α-Ga and fcc Al.", "Our list of phases has no other structure of this formula, so none was compared."], "values": {"formation_energy_eV_per_atom": -0.458, "energy_above_hull_meV_per_atom": 62, "cohesive_energy_eV_per_atom": 3.42, "band_gap_eV": 0.0, "states_at_fermi_level_per_eV_per_atom": 0.34, "unenhanced_sommerfeld_coefficient_mJ_per_K2_per_mol_of_atoms": 0.8, "density_g_per_cm3": 6.09, "volume_Å3_per_atom": 22.68, "magnetic_order": "none", "formation_energy_with_spin_orbit_eV_per_atom": -0.462, "band_gap_with_spin_orbit_eV": 0.0, "states_at_fermi_level_with_spin_orbit_per_eV_per_atom": 0.33, "dimensions_of_bonding": 3, "is_polar": false, "nearest_neighbours_Å": {"Au–Ga": 2.67, "Ga–Al": 2.67, "Ba–Al": 3.47}, "neighbours": {"Ba": "6 Al (4 at 3.47 and 2 at 3.58 Å), 8 Ga (4 at 3.48 and 4 at 3.56 Å) and 2 Au at 3.58 Å", "Au": "4 Ga at 2.67 Å, 4 Al at 3.21 Å and 4 Ba at 3.58 Å [distorted cuboctahedron]", "Ga1 and Ga2": "4 Al at 2.67 Å, 4 Ga at 3.21 Å and 4 Ba at 3.56 Å [distorted cuboctahedron]", "Ga3": "2 Au at 2.67 Å, 3 Al (2 at 2.67 and 1 at 2.69 Å) and 4 Ba at 3.48 Å", "Al1": "4 Ga at 2.67 Å, 4 Au at 3.21 Å and 4 Ba at 3.58 Å [distorted cuboctahedron]", "Al2": "5 Ga (4 at 2.67 and 1 at 2.69 Å) and 4 Ba at 3.47 Å"}, "lowest_mixture_of_other_formulas": [{"formula": "BaGa2Al2", "space_group": "I4/mmm", "share_of_atoms": 0.5, "formation_energy_eV_per_atom": -0.438, "structure_is_from": "the Materials Project"}, {"formula": "Ba2Au5Al5", "space_group": "Amm2", "share_of_atoms": 0.24, "formation_energy_eV_per_atom": -0.685, "structure_is_by_analogy": true}, {"formula": "BaGa4", "space_group": "I4/mmm", "share_of_atoms": 0.2, "formation_energy_eV_per_atom": -0.509, "structure_is_from": "the Materials Project"}, {"formula": "BaGa2", "space_group": "P6/mmm", "share_of_atoms": 0.06, "formation_energy_eV_per_atom": -0.577, "structure_is_from": "the Materials Project"}], "energy_above_that_mixture_meV_per_atom": 62}, "structure": {"cell": {"a": 4.533, "c": 11.038}, "sites": [["Ba", "2g", 0, 0.5, 0.2515], ["Au", "1a", 0, 0, 0], ["Ga", "1c", 0.5, 0.5, 0.5], ["Ga", "1d", 0, 0, 0.5], ["Ga", "2g", 0, 0.5, 0.8714], ["Al", "1b", 0.5, 0.5, 0], ["Al", "2g", 0, 0.5, 0.6279]], "relaxed_in": "r²SCAN", "before_relaxation": {"source": "a calculated one from the Alexandria database", "space_group": "P-4m2", "cell": {"a": 4.578, "c": 11.065}, "sites": [["Ba", "2g", 0, 0.5, 0.2539], ["Au", "1a", 0, 0, 0], ["Ga", "1c", 0.5, 0.5, 0.5], ["Ga", "1d", 0, 0, 0.5], ["Ga", "2g", 0, 0.5, 0.8693], ["Al", "1b", 0.5, 0.5, 0], ["Al", "2g", 0, 0.5, 0.627]]}}, "notes_on_the_results": {"notes": ["No moments survive from a start with parallel spins."]}, "run_times": {"relaxation_and_ground_state": ["The learned potential PET-MAD, first guess at the structure, which DFT may not use (10 atoms): 15 s on 4 vCPUs (AMD EPYC).", "r²SCAN single point, 4 runs (10 atoms): from 10 s (144 k-points, light settings) to 17 s (384 k-points) on 4 vCPUs (AMD EPYC), summing to 58 s.", "r²SCAN relaxation (10 atoms, 192 k-points, 5 steps): 11 s on 16 vCPUs (AMD EPYC).", "r²SCAN single point with band energies (10 atoms, 196 k-points, bands at 121 k-points): 13 s on 16 vCPUs (AMD EPYC).", "r²SCAN single point with density of states (10 atoms, 147 k-points, 1,176-point k-mesh for the density of states): 11 s on 16 vCPUs (AMD EPYC).", "r²SCAN+SOC single point with density of states (10 atoms, 147 k-points, 1,176-point k-mesh for the density of states): 40 s on 16 vCPUs (AMD EPYC).", "Together these used 25 vCPU-minutes."]}}